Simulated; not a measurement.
{"formula": "Sr2Cu4GeP3", "space_group": "P-4m2", "property": "Bader charges", "method": {"name": "r²SCAN, with Bader's analysis of the density", "program": "our DFT code", "known_error": "In our tests on over 100 crystals, our DFT code's and VASP's mean charges of an element differed by 0.01 e in the median, and by about 0.3 e at most, in perchlorates, where our DFT code's match a calculation with all the electrons."}, "notes": ["Sites are numbered by element in the order of the structure's list, and are given only where an element's atoms differ by 0.05 e or more.", "A Bader charge is not an oxidation state: in a salt it's usually smaller, and in an alloy it also counts how the atoms share the space.", "Our own script averages the atoms' charges, and gives any maximum of the density on a bond between two like atoms of a non-metal or metalloid to those atoms.", "Electrons between the atoms, as in an electride, count as an atom's unless the density has a maximum there."], "structure": {"cell": {"a": 4.132, "c": 10.004}, "sites": [["Sr", "2g", 0, 0.5, 0.2417], ["Cu", "1a", 0, 0, 0], ["Cu", "1b", 0.5, 0.5, 0], ["Cu", "2g", 0, 0.5, 0.6338], ["Ge", "1c", 0.5, 0.5, 0.5], ["P", "1d", 0, 0, 0.5], ["P", "2g", 0, 0.5, 0.8711]], "relaxed_in": "r²SCAN", "starting_structure": "a calculated one from the Alexandria database"}, "values": {"mean_charges_e": {"Sr": 1.39, "Cu": 0.08, "Ge": -0.14, "P": -0.99}, "charges_of_unlike_sites_e": {"Cu1": 0.19, "Cu2": 0.19, "Cu3": -0.03, "P1": -0.78, "P2": -1.09}, "mean_basin_volumes_Å3": {"Sr": 17.0, "Cu": 13.6, "Ge": 18.8, "P": 21.2}}, "ground_state": {"method": "r²SCAN", "program": "our DFT code", "energy_above_hull_meV_per_atom": 31, "magnetic_order": "none"}, "run_times": {"this_property": ["Our DFT code, r²SCAN single point with Bader charges (10 atoms, 576 k-points): 46 s on 4 vCPUs (AMD EPYC)."]}}